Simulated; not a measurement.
{"material": "amorphous SiO₂/largely crystalline HfO₂ with an oxide layer of 75% Ta and 25% Dy", "family": "dipole layers between amorphous silica and largely crystalline hafnia", "design": {"dopant": "Dy", "codopant": "Ta", "share": 75}, "added_cations_1e14_per_cm2": {"Dy": 1.81, "Ta": 5.44}, "method": "Learned potentials made this structure. NEP89 quenched the two films, and PET-MAD relaxed them, and then, with every mass set to 25 u, melted the middle of the stack at 5000 K, held it at 3200 K for 4.5 ps, cooled it to 1400 K in 9 ps and then to 100 K, and relaxed it. r²SCAN in our DFT code at 500 eV (PAW, Γ point, dipole correction) then relaxed it for up to 12 steps, towards 0.12 eV/Å. Atoms tagged 0 stayed where the potentials put them, and those tagged 2 moved as one body. The undoped stacks' and crystalline oxides' values were calculated beforehand in our DFT code, with the same PAW files. A threshold shift is the vacuum step of a blank, which is the same stack with a layer of HfO₂, less this stack's. The learned potential is poor for open 4f shells, so it melted Y in place of Dy, and only the DFT relaxation tells the two apart. There Dy is trivalent, with its 4f electrons held in the core, so their levels are left out of the gap.", "check_against_measurements": "This method missed its check: for six elements, differences between mean shifts were 0.32 V off, where 0.25 was allowed and predicting no change gives 0.44. That supports a large change's direction, and not its size. The other quantities are unchecked. Measured with Dy alone, in other stacks: about −0.25 V from a 1 nm cap, of which an unknown share reached the interface (Van Elshocht et al., Journal of Vacuum Science and Technology B 27, 209, 2009).", "limits": "There is no silicon channel, gate metal or fixed charge, and the layer was put at the interface by hand. The potentials have no explicit long-range electrostatics. PET-MAD's energies favour large dipoles more than r²SCAN's do, so it probably exaggerates differences between layers. The slab's free faces can set its gap. The melt's height is fixed by an assumed volume for each oxide, which the added thickness mostly repeats.", "note": "This is one small glass. Its step scatters from glass to glass by 0.6 to 1.2 V, depending on the layer, so only the mean of many is a prediction. A state's shares are as our DFT code divides it among the atoms, and another division would give other shares.", "caution": "Some of these results are doubtful; see the notes after them.", "zero_of_the_shifts": "The blank only adds HfO₂ to HfO₂, which should shift nothing, yet its vacuum step lies 0.26 ± 0.05 V from that of the stack with no layer, for an unknown cause. So the zero of these shifts is unsure by about that much, and those from the blank were mostly more negative than the measured ones. This layer's mean shift is negative from the blank and positive from the stack with no layer, so the calculation doesn't show which way it moves a threshold.", "threshold_shift_of_all_cells_V": {"mean": -0.129, "standard_error": 0.079, "cells": 127, "mean_from_the_stack_with_no_layer": 0.136}, "r2SCAN": {"vacuum_step_hafnia_less_silica_eV": -1.767, "slab_gap_eV": 4.286, "highest_filled_state_shares": {"O": 0.96, "Si": 0.0, "Hf": 0.01, "Dy": 0.0, "Ta": 0.02}, "lowest_empty_state_shares": {"O": 0.35, "Si": 0.0, "Hf": 0.05, "Dy": 0.02, "Ta": 0.58}, "threshold_shift_V": 0.339, "largest_force_left_eV_per_angstrom": 0.117, "dopants": {"Dy": {"effective_coordination_number": 5.11, "oxygen_bond_angstrom": 2.287, "share_of_its_oxygens_on_Si": 0.09, "share_of_its_oxygens_on_Hf": 0.64}, "Ta": {"effective_coordination_number": 4.95, "oxygen_bond_angstrom": 1.936, "share_of_its_oxygens_on_Si": 0.21, "share_of_its_oxygens_on_Hf": 0.46}}, "Si_O_Si_bridges": 45, "oxygens_on_one_Si": 6, "O_O_bonds": 0}, "structure_from_the_learned_potentials": {"cell_angstrom": [10.5, 10.5, 30.0], "elements": "O Si Si Si O O O Si O O O Si Si O Si O Si Si Si O Si O O Si O O O Si Si O O O O O Si O O Si O O Si O O O O Si O O Si O O O O Si O Si O O O Si Si O O Si O O O O O O O O O O O O O O O Hf O O O Hf O O O Hf O O Hf O Hf O O O O Hf O O O Hf O O Hf O O Hf Hf Hf O O O Hf O Hf O O O O O Hf Hf Hf Hf O O O Hf Hf O O Hf O O O Hf Hf Hf O Hf O O O O O O O O Dy O O O O Ta O O O O Ta O O Ta O O Ta O Ta Dy Ta", "tags": "00111100000110111001000110100110001110100111110011010100111110001101111012212111111212121221211121122221122121122121221212122111122212221121222111111111111111111111111111", "positions_angstrom": [[3.377, 3.662, 6.076], [4.443, 4.417, 7.06], [6.954, 6.323, 9.258], [5.712, 1.605, 11.585], [5.566, 5.244, 14.073], [6.867, 4.448, 18.786], [4.053, 10.207, 8.524], [3.452, 9.07, 7.522], [10.32, 10.194, 5.889], [0.429, 7.787, 7.172], [9.6, 4.135, 7.387], [3.606, 8.289, 12.133], [4.855, 9.89, 9.899], [0.727, 4.237, 5.432], [4.068, 5.786, 13.846], [4.623, 0.643, 10.875], [0.824, 7.352, 11.5], [1.226, 7.245, 8.521], [0.24, 4.218, 8.506], [3.098, 4.591, 13.33], [5.361, 7.169, 7.004], [0.87, 9.965, 8.344], [9.397, 2.346, 5.398], [8.298, 7.584, 11.752], [0.431, 1.376, 10.34], [4.699, 8.564, 6.617], [7.234, 1.184, 11.127], [9.644, 3.925, 5.8], [10.428, 0.563, 9.019], [1.984, 8.301, 12.129], [9.044, 10.357, 9.588], [4.219, 6.012, 6.937], [7.773, 5.666, 8.031], [6.551, 6.678, 6.012], [0.224, 2.811, 11.106], [5.295, 3.063, 11.034], [10.173, 3.794, 9.938], [0.819, 9.331, 6.844], [9.587, 2.335, 14.911], [2.749, 7.837, 8.359], [1.814, 3.294, 6.278], [9.867, 7.547, 12.155], [5.603, 1.302, 13.184], [7.482, 6.642, 12.774], [7.94, 4.29, 14.078], [2.384, 4.66, 11.884], [6.019, 4.172, 6.667], [0.948, 5.666, 8.617], [7.708, 10.249, 10.491], [6.443, 9.771, 9.584], [9.992, 1.498, 7.766], [8.658, 1.539, 17.206], [1.41, 1.772, 5.868], [4.76, 4.262, 10.073], [2.364, 9.515, 6.393], [7.235, 5.285, 6.522], [4.171, 6.886, 12.658], [1.699, 3.226, 11.606], [0.676, 7.768, 9.947], [9.428, 3.586, 13.886], [7.122, 5.761, 14.099], [4.112, 3.984, 8.584], [5.928, 7.349, 8.532], [10.37, 1.303, 6.184], [6.054, 5.222, 10.006], [9.721, 3.023, 12.377], [1.483, 3.366, 7.876], [7.87, 9.157, 11.7], [4.253, 8.599, 10.683], [8.01, 7.002, 10.257], [3.509, 4.975, 10.782], [8.346, 4.826, 5.406], [3.504, 1.875, 18.966], [3.396, 5.404, 22.784], [10.395, 0.153, 22.781], [5.136, 6.838, 20.838], [6.895, 7.932, 22.594], [8.622, 4.128, 20.634], [3.431, 4.596, 19.013], [3.359, 8.342, 20.518], [5.162, 1.617, 20.97], [1.59, 9.39, 20.712], [0.731, 3.442, 16.563], [10.396, 3.93, 24.17], [8.661, 9.368, 20.54], [8.644, 2.636, 24.541], [8.656, 1.544, 20.791], [1.645, 1.267, 23.064], [6.744, 9.709, 18.932], [5.145, 7.889, 24.549], [3.396, 3.929, 24.166], [1.826, 8.541, 17.091], [5.147, 1.266, 23.064], [1.67, 4.111, 20.753], [10.283, 7.103, 18.802], [7.321, 6.653, 15.395], [3.394, 2.678, 22.58], [5.142, 0.367, 19.371], [0.028, 10.338, 15.928], [1.649, 5.077, 24.6], [3.395, 0.151, 22.778], [8.646, 6.522, 23.081], [1.645, 2.636, 24.534], [8.678, 6.82, 20.926], [1.68, 5.631, 19.258], [8.646, 10.333, 24.598], [10.396, 5.406, 22.788], [6.915, 8.264, 20.487], [10.395, 9.186, 24.176], [8.524, 0.31, 18.971], [3.419, 9.83, 19.068], [5.146, 2.635, 24.536], [10.388, 2.682, 22.583], [8.673, 5.624, 19.188], [5.146, 5.076, 24.599], [10.379, 8.274, 20.468], [10.387, 7.933, 22.595], [8.643, 7.89, 24.556], [4.374, 8.796, 16.008], [6.894, 2.68, 22.581], [1.606, 6.851, 20.909], [8.645, 1.269, 23.066], [6.909, 3.02, 20.507], [5.148, 6.518, 23.077], [6.897, 3.928, 24.169], [1.641, 1.589, 20.889], [5.052, 0.621, 17.278], [1.679, 5.849, 17.151], [1.699, 0.435, 19.231], [3.396, 9.185, 24.173], [6.898, 5.405, 22.786], [1.647, 10.332, 24.595], [10.408, 3.008, 20.443], [5.144, 10.331, 24.595], [1.643, 7.89, 24.548], [8.647, 5.078, 24.602], [5.162, 5.703, 19.148], [3.455, 3.152, 20.539], [6.896, 9.184, 24.175], [3.266, 7.133, 18.891], [1.646, 6.519, 23.078], [6.896, 0.151, 22.781], [3.393, 7.929, 22.592], [5.156, 9.352, 20.818], [5.03, 6.566, 17.278], [3.682, 1.193, 15.127], [6.82, 1.792, 18.907], [10.495, 1.776, 18.806], [1.262, 5.815, 11.753], [7.126, 3.19, 17.007], [6.562, 9.897, 15.111], [3.296, 6.437, 15.106], [10.436, 4.779, 14.415], [8.872, 4.912, 17.075], [3.353, 7.413, 16.735], [10.461, 4.56, 19.052], [0.023, 9.768, 18.782], [5.225, 4.158, 20.705], [4.12, 9.397, 13.192], [10.47, 1.706, 16.572], [1.862, 1.177, 17.186], [10.194, 7.181, 15.909], [4.984, 10.47, 14.436], [4.932, 3.3, 16.729], [8.581, 9.119, 17.397], [0.06, 5.27, 16.261], [7.028, 6.999, 18.906], [10.399, 8.748, 16.932], [6.641, 8.22, 16.661], [3.774, 1.855, 16.899]]}, "structure_after_r2SCAN": {"cell_angstrom": [10.5, 10.5, 30.0], "elements": "O Si Si Si O O O Si O O O Si Si O Si O Si Si Si O Si O O Si O O O Si Si O O O O O Si O O Si O O Si O O O O Si O O Si O O O O Si O Si O O O Si Si O O Si O O O O O O O O O O O O O O O Hf O O O Hf O O O Hf O O Hf O Hf O O O O Hf O O O Hf O O Hf O O Hf Hf Hf O O O Hf O Hf O O O O O Hf Hf Hf Hf O O O Hf Hf O O Hf O O O Hf Hf Hf O Hf O O O O O O O O Dy O O O O Ta O O O O Ta O O Ta O O Ta O Ta Dy Ta", "tags": "00111100000110111001000110100110001110100111110011010100111110001101111012212111111212121221211121122221122121122121221212122111122212221121222111111111111111111111111111", "positions_angstrom": [[3.377, 3.662, 6.076], [4.443, 4.417, 7.06], [6.969, 6.342, 9.255], [5.78, 1.644, 11.527], [5.629, 5.376, 14.094], [7.146, 4.83, 18.663], [4.053, 10.207, 8.524], [3.452, 9.07, 7.522], [10.32, 10.194, 5.889], [0.429, 7.787, 7.172], [9.6, 4.135, 7.387], [3.649, 8.366, 12.113], [4.886, 9.922, 9.874], [0.727, 4.237, 5.432], [4.14, 5.918, 13.811], [4.68, 0.688, 10.829], [0.86, 7.393, 11.5], [1.226, 7.245, 8.521], [0.24, 4.218, 8.506], [3.134, 4.719, 13.36], [5.361, 7.169, 7.004], [0.87, 9.965, 8.344], [9.397, 2.346, 5.398], [8.336, 7.628, 11.722], [0.402, 1.405, 10.355], [4.699, 8.564, 6.617], [7.289, 1.223, 11.034], [9.644, 3.925, 5.8], [10.428, 0.563, 9.019], [2.025, 8.338, 12.132], [9.068, 10.323, 9.564], [4.219, 6.012, 6.937], [7.773, 5.666, 8.031], [6.551, 6.678, 6.012], [0.232, 2.853, 11.121], [5.346, 3.097, 10.998], [10.182, 3.814, 9.942], [0.819, 9.331, 6.844], [9.8, 2.608, 14.917], [2.749, 7.837, 8.359], [1.814, 3.294, 6.278], [9.899, 7.603, 12.145], [5.705, 1.36, 13.113], [7.527, 6.689, 12.751], [8.013, 4.419, 14.197], [2.409, 4.701, 11.906], [6.019, 4.172, 6.667], [0.948, 5.666, 8.617], [7.726, 10.262, 10.45], [6.466, 9.779, 9.543], [9.992, 1.498, 7.766], [8.957, 1.91, 17.208], [1.41, 1.772, 5.868], [4.777, 4.286, 10.06], [2.364, 9.515, 6.393], [7.235, 5.285, 6.522], [4.254, 6.956, 12.579], [1.702, 3.265, 11.659], [0.692, 7.785, 9.945], [9.53, 3.805, 13.871], [7.18, 5.89, 14.116], [4.112, 3.984, 8.584], [5.928, 7.349, 8.532], [10.37, 1.303, 6.184], [6.059, 5.258, 10.009], [9.724, 3.172, 12.379], [1.483, 3.366, 7.876], [7.874, 9.187, 11.674], [4.27, 8.647, 10.655], [8.039, 7.022, 10.24], [3.527, 4.973, 10.792], [8.346, 4.826, 5.406], [3.798, 2.264, 18.843], [3.673, 5.864, 22.687], [10.672, 0.613, 22.684], [5.403, 7.259, 20.744], [7.172, 8.391, 22.497], [8.883, 4.546, 20.531], [3.703, 4.989, 18.92], [3.618, 8.759, 20.422], [5.43, 2.047, 20.876], [1.848, 9.819, 20.616], [1.034, 3.804, 16.418], [10.673, 4.39, 24.073], [8.906, 9.778, 20.478], [8.921, 3.096, 24.444], [8.94, 1.972, 20.674], [1.923, 1.727, 22.967], [6.996, 10.084, 18.858], [5.422, 8.349, 24.453], [3.673, 4.389, 24.07], [2.05, 8.882, 17.076], [5.424, 1.726, 22.967], [1.954, 4.536, 20.669], [10.524, 7.545, 18.692], [7.445, 6.811, 15.381], [3.671, 3.138, 22.484], [5.403, 0.768, 19.288], [0.269, 10.692, 15.906], [1.926, 5.536, 24.504], [3.673, 0.611, 22.681], [8.923, 6.982, 22.984], [1.922, 3.096, 24.438], [8.948, 7.238, 20.822], [1.955, 6.03, 19.188], [8.923, 10.793, 24.501], [10.674, 5.866, 22.692], [7.166, 8.662, 20.395], [10.672, 9.646, 24.08], [8.736, 0.672, 18.892], [3.684, 10.226, 18.988], [5.423, 3.095, 24.439], [10.665, 3.141, 22.486], [8.936, 6.029, 19.096], [5.423, 5.535, 24.503], [10.637, 8.706, 20.37], [10.664, 8.393, 22.498], [8.92, 8.35, 24.459], [4.503, 9.089, 15.88], [7.171, 3.139, 22.484], [1.861, 7.285, 20.818], [8.922, 1.729, 22.97], [7.182, 3.425, 20.391], [5.425, 6.978, 22.981], [7.174, 4.388, 24.072], [1.944, 2.019, 20.797], [5.331, 0.909, 17.18], [1.924, 6.214, 17.081], [1.966, 0.837, 19.144], [3.673, 9.644, 24.076], [7.175, 5.864, 22.689], [1.924, 10.791, 24.498], [10.691, 3.436, 20.346], [5.422, 10.791, 24.499], [1.92, 8.35, 24.451], [8.925, 5.537, 24.505], [5.443, 6.086, 19.066], [3.73, 3.548, 20.422], [7.173, 9.644, 24.079], [3.52, 7.521, 18.814], [1.923, 6.979, 22.981], [7.174, 0.611, 22.684], [3.67, 8.389, 22.496], [5.419, 9.775, 20.742], [5.232, 6.913, 17.186], [3.91, 1.428, 15.04], [7.062, 2.173, 18.808], [10.874, 2.248, 18.698], [1.292, 5.855, 11.743], [7.428, 3.559, 16.867], [6.732, 10.028, 14.964], [3.427, 6.69, 15.038], [10.512, 5.06, 14.3], [9.175, 5.257, 16.988], [3.518, 7.687, 16.666], [10.728, 4.988, 18.982], [0.24, 10.208, 18.711], [5.506, 4.578, 20.598], [4.172, 9.492, 13.148], [10.773, 2.054, 16.542], [2.16, 1.514, 17.09], [10.464, 7.522, 15.805], [5.084, 10.543, 14.397], [5.252, 3.588, 16.594], [8.798, 9.417, 17.306], [0.31, 5.596, 16.124], [7.266, 7.379, 18.812], [10.626, 9.075, 16.873], [6.858, 8.495, 16.553], [4.076, 2.16, 16.766]]}, "notes_on_the_results": {"known_limit": "Where our DFT code holds a lanthanide's 4f shell in the core, it uses pslibrary's PAW files with an added f projector. That projector was set by agreement with VASP, so a repeat in VASP isn't wholly independent. "}, "run_times": ["melt and quench of 2 cells with the learned potential PET-MAD, 64 runs (170 atoms): 2,599 to 6,915 s each on 4 vCPUs (AMD EPYC, Intel Xeon).", "r²SCAN relaxation in our DFT code, 128 runs (170 atoms): 125 to 1,267 s each on 16 vCPUs (AMD EPYC, Intel Xeon).", "HSE06 single point in our DFT code, 4 runs (170 atoms): 543 to 1,200 s each on 16 vCPUs (AMD EPYC, Intel Xeon)."]}